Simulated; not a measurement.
{"formula": "FeTiF6", "space_group": "C2", "property": "refractive index and optical absorption", "method": {"name": "r²SCAN+U by independent particles, moved to HSE06's gap, without excitons, local fields, phonons or spin–orbit coupling", "program": "dft", "known_error": "We have no test on magnets, and in our tests on 54 other crystals with direct gaps over 1.2 eV, it missed the refractive index measured below the gap by 3% on average."}, "notes": ["In a magnet one shift for all transitions is crude, and those within an ion's own shell, which colour many such crystals, are missing.", "The onsets share the error of HSE06's gap. In our tests on 44 magnetic insulators of 3d metals, HSE06 missed the measured gap, mostly an edge of absorption, by 0.7 eV on average, and was usually too wide.", "The remaining notes are on the crystal's structure and ground state.", "In our tests on five chlorides and bromides, the gap in r²SCAN with a U was up to 1.5 eV too narrow. We have tested no fluoride, whose gap may be several eV too narrow.", "r²SCAN+U can choose the wrong magnetic order, or give one to a crystal that really has none.", "With a U, an order of the d orbitals can distort a crystal far more than it really does."], "caution": "The crystal's structure or ground state is in some doubt; see the notes after the results.", "structure": {"cell": {"a": 4.969, "b": 8.768, "c": 9.358, "beta": 90.26}, "sites": [["Fe", "2a", 0, 0, 0], ["Fe", "2b", 0, 0.3401, 0.5], ["Ti", "4c", 0.008, 0.6717, 0.2507], ["F", "4c", 0.1211, 0.5123, 0.6328], ["F", "4c", 0.1411, 0.8278, 0.135], ["F", "4c", 0.1641, 0.8128, 0.6327], ["F", "4c", 0.1836, 0.1828, 0.6314], ["F", "4c", 0.1865, 0.5256, 0.1341], ["F", "4c", 0.2062, 0.1552, 0.1328]], "relaxed_in": "r²SCAN+U (U = 2.5 eV on Fe and 1.4 eV on Ti)", "starting_structure": "a calculated one from the Alexandria database"}, "values": {"refractive_index_at_long_wavelengths": 1.67, "electronic_permittivity": 2.79, "refractive_index_at_589_nm": 1.83, "refractive_index_at_589_nm_by_polarisation": {"at 12° from a": 1.8, "nearly perpendicular to the ac plane": 1.82, "at 12° from c": 1.89}, "birefringence_at_long_wavelengths": 0.037, "birefringence_at_589_nm": 0.088, "abbe_number": null, "onset_of_direct_absorption_at_1_per_μm_eV": 2.32, "onset_above_band_gap_eV": 0.01, "onset_of_direct_absorption_at_10_per_μm_eV": 2.35, "direct_absorption_at_589_nm_per_μm": 0, "efficiency_of_an_ideal_solar_cell_0.5_μm_thick_by_direct_absorption_percent": 6.5}, "ground_state": {"method": "r²SCAN+U", "program": "dft", "energy_above_hull_meV_per_atom": 9, "magnetic_order": "antiferromagnetic"}, "notes_on_the_results": {"notes": ["Every transition is moved up by 0.66 eV, which makes the least direct gap 2.32 eV, as in HSE06. That is also its band gap.", "The transition across r²SCAN+U's least direct gap is weak: its Kane energy 2|p|²/m is 0.02 eV, as a mean over polarisations. That is summed over the 2 transitions within about 0.03 eV of the lowest. No transition at that point up to 3.0 eV higher has a mean Kane energy of 1 eV. But absorption is strong just above that gap, so the transition across the least direct gap doesn't describe the edge.", "Up to 9 eV, the mean ε₂, smoothed by 0.1 eV, has peaks of 2.0 at 2.4 eV, 1.6 at 4.7 eV, 0.72 at 6.0 eV and 4.6 at 6.7 eV.", "The mean index doesn't rise from 656 nm to 486, where it is 1.76 and 0.91, so it has no Abbe number.", "Sunlight (AM1.5G) offers 8.7 mA/cm² above the band gap of 2.32 eV, of which a film 500 nm thick on a mirror, with no reflection at its front, absorbs 3.5. With only the radiative loss of a perfect absorber with that gap, a film's efficiency would be 6.5%.", "The remaining notes are on the crystal's structure and ground state.", "The crystal's relaxation began in space group P-31c with 16 atoms in the primitive cell, and didn't keep that symmetry.", "The crystal lies 9 meV per atom above another structure of this formula, one from our own calculations in space group P-1."]}, "run_times": {"this_property": ["HSE06 single point with band energies (32 atoms, 16 k-points, bands at 6 k-points, spin-polarised): 4.5 min on 16 vCPUs (AMD EPYC).", "r²SCAN+U single point with independent-particle optics (32 atoms, 120 k-points, 270 bands, k·p interpolation between the k-points, spin-polarised): 6.9 min on 16 vCPUs (AMD EPYC).", "r²SCAN+U single point with independent-particle optics (32 atoms, 120 k-points, 1 k-point for the optics, 85 empty bands, spin-polarised): 7.4 min on 16 vCPUs (AMD EPYC).", "Together these used 5.0 vCPU-hours."]}}